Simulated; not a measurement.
{"formula": "Sr2Au2Ge", "space_group": "C2/m", "property": "Bader charges", "method": {"name": "r²SCAN, with Bader's analysis of the density", "program": "our DFT code", "known_error": "In our tests on over 100 crystals, our DFT code's and VASP's mean charges of an element differed by 0.01 e in the median, and by about 0.3 e at most, in perchlorates, where our DFT code's match a calculation with all the electrons."}, "notes": ["Sites are numbered by element in the order of the structure's list, and are given only where an element's atoms differ by 0.05 e or more.", "A Bader charge is not an oxidation state: in a salt it's usually smaller, and in an alloy it also counts how the atoms share the space.", "Our own script averages the atoms' charges, and gives any maximum of the density on a bond between two like atoms of a non-metal or metalloid to those atoms.", "Electrons between the atoms, as in an electride, count as an atom's unless the density has a maximum there.", "The values leave out spin–orbit coupling."], "structure": {"cell": {"a": 11.586, "b": 4.428, "c": 11.834, "beta": 115.45}, "sites": [["Sr", "4i", 0.0968, 0, 0.3977], ["Sr", "4i", 0.3043, 0, 0.8661], ["Au", "4i", 0.0377, 0, 0.9043], ["Au", "4i", 0.3744, 0, 0.3817], ["Ge", "4i", 0.4325, 0, 0.1841]], "relaxed_in": "r²SCAN", "starting_structure": "a calculated one from the Alexandria database"}, "values": {"mean_charges_e": {"Sr": 1.42, "Au": -1.12, "Ge": -0.59}, "charges_of_unlike_sites_e": {"Sr1": 1.39, "Sr2": 1.45, "Au1": -1.0, "Au2": -1.25}, "mean_basin_volumes_Å3": {"Sr": 20.4, "Au": 34.3, "Ge": 27.7}}, "ground_state": {"method": "r²SCAN", "program": "our DFT code", "energy_above_hull_meV_per_atom": 41, "magnetic_order": "none"}, "run_times": {"this_property": ["Our DFT code, r²SCAN single point with Bader charges (10 atoms, 400 k-points): 22 s on 16 vCPUs (AMD EPYC)."]}}